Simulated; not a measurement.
{"formula": "K2TeO3", "space_group": "P-3", "property": "point defect", "of": {"defect": "interstitial H"}, "method": {"name": "r²SCAN supercell at one k-point, searched from several starting structures in PBEsol, corrected for its size, and set against HSE06's band edges", "program": "VASP 6.6.1, with our DFT code for the band edges and the permittivity, and pydefect 0.10.1 for the correction"}, "notes": ["Charges from +1 to −1 were calculated, in a supercell of 72 atoms whose images lie 10.9 Å apart. There, at one mean-value k-point, away from Γ, VASP relaxed ten defect structures with PBEsol, and then, with r²SCAN, the best at each charge that the defect held. A relaxation stops, often at its first step in the second functional, once it is predicted to gain under 4 meV more in the first or 8 meV in the second, and that gain is counted. One that runs out of steps may have up to 50 meV left. The size correction (after Kumagai and Oba) uses a static permittivity of 5.6 to 7.1 by axis.", "Only its likeliest places were calculated, so a lower one may have been missed. Only the nearest neighbours are listed, so longer bonds may be left out. HSE06 often makes so wide a gap too narrow, by a few tenths of an eV or, in the widest, by over 2 eV, so levels may lie further from one edge or both than is given, and one just inside the true gap may be missed. The edges' error also passes into the formation energies of charged states, and of those with a shallow or localised carrier.", "The remaining notes are on the crystal's structure and ground state.", "The gap in r²SCAN is typically 20 to 30% too narrow, by our tests."], "caution": "Some of these results are doubtful; see the notes after them.", "values": {"host_band_gap_eV": 4.76, "stable_charges": [1, 0, -1], "transition_levels": [{"charges": "+1/0", "above_valence_band_eV": 2.4, "below_conduction_band_eV": 2.36, "kind": "electron localised at the defect"}, {"charges": "0/-1", "above_valence_band_eV": null, "below_conduction_band_eV": null}], "formation_energy_with_fermi_level_at_valence_band_top_eV": {"+1": -1.36, "0": 1.03, "-1": 5.13}, "formation_energy_with_fermi_level_in_mid_gap_eV": 1.01, "growth_for_these_energies": {"favours_the_defect": "most", "chemical_potentials_from_elements_at_0_K_eV": {"H": -0.71}, "in_equilibrium_with": ["H₂ gas at 1000 K and 1 bar"]}, "unpaired_electrons": {"+1": 0, "0": 1, "-1": 0}, "capture_of_a_carrier": {"charge_before": 0, "captures": "hole", "zero_phonon_line_eV": 2.4, "relaxation_energy_eV": 1.49, "mean_phonon_energy_meV": 54, "huang_rhys_factor": null, "classical_barrier_to_nonradiative_capture_eV": 0.14, "emission_peak_if_radiative_eV": 0.91, "emission_width_at_300_K_eV": 0.76}}, "structure": {"cell": {"a": 6.293, "c": 7.045}, "sites": [["K", "1a", 0, 0, 0], ["K", "1b", 0, 0, 0.5], ["K", "2d", "1/3", "2/3", 0.1211], ["Te", "2d", "1/3", "2/3", 0.6419], ["O", "6g", 0.1058, 0.3792, 0.7635]], "relaxed_in": "r²SCAN", "starting_structure": "a measured one from the Crystallography Open Database"}, "ground_state": {"method": "r²SCAN", "program": "our DFT code", "energy_above_hull_meV_per_atom": 0, "magnetic_order": "none"}, "notes_on_the_results": {"notes": ["Aligned by the mean electrostatic potential, HSE06's valence-band top lies 0.59 eV below r²SCAN's, and its conduction-band bottom 0.28 eV above r²SCAN's, whose gap is 3.89 eV with the supercell's settings. These values leave out spin–orbit coupling, which hardly changes the ground state's gap. Unless it is said below, a deep level stays put while those edges move, so its depth changes by that edge's shift.", "At the level (+1/0) the electron is localised on a single Te (one with 3 O neighbours). Its energy is taken from the orbital that it fills, in the distorted cell with that orbital empty, since r²SCAN would spread it out, and moves with the conduction-band bottom from r²SCAN to HSE06. The level (0/−1) isn't settled, since if the localised electron comes out too deep, it comes out too near the conduction band. The crossing (+1/−1) doesn't depend on that, and lies 3.25 eV above the valence-band top.", "At a charge of +1, it has 1 O at 1.02 Å, and 2 O atoms have moved 1.1 to 1.3 Å towards it. At a charge of −1, it has 2 Te at 2.19 Å, 2 O at 2.65 Å and 4 K at 2.85 to 3.10 Å. At a charge of 0 the defect has the localised electron. 45% of its orbital is on one Te, with 42% in all on three O nearby. The Te's 3 bonds to O, of 1.85 to 1.88 Å, lengthen by between 0.01 and 0.45 Å. The Te moves 0.56 Å relative to those neighbours. A bond breaks between one H and one O, which part from 1.02 to 2.05 Å. A bond forms between one H and one O, which close from 1.70 to 0.97 Å.", "At a charge of 0 the defect can capture a hole from the valence-band top, which frees 2.40 eV. The atoms then move, by 10.5 amu^½ Å in mass-weighted distance, and give 1.49 eV to phonons, so the emission peaks at 0.91 eV. Of that relaxation, 0.33 eV is the correction for the cell's size, mostly for the ions' polarisation beyond it. The motion and its forces are only those within the cell. By the forces that set off that motion, the phonons' mean energy is 54 meV, and so the Huang–Rhys factor is 28. That makes the band 0.67 eV wide at half its height in the cold, and 0.76 eV at 300 K. The two states' parabolas cross 0.14 eV up, which is the classical barrier to capture without light. Any error in HSE06's gap passes into these energies. Stiff modes rule the phonons' mean energy, and far softer ones the atoms' motion, so that Huang–Rhys factor can't be trusted. The hole is taken from its band's edge, though by this method it first traps itself in this crystal, by 0.63 eV, which would lower the zero-phonon line by as much. In our tests in GaN, this method's emission peaks were 0.15 to 0.9 eV too low.", "By this method an electron also traps itself in the perfect crystal, by 0.63 eV, so no more than the rest of its depth binds it to the defect.", "These numbers aren't settled, and are only for information. Counted from the valence-band top, the runs put the level (0/−1) at 4.10 eV.", "H₂ is taken as no richer than at 1000 K and 1 bar, and all else is at 0 K. Steam and hydrogen's other gaseous compounds are counted only as solids at 0 K, so in a crystal that hydrogen reduces easily the true formation energy is higher. With the Fermi level less than 1.36 eV above the valence-band top its energy is below zero, so it would form until it had pushed the Fermi level back.", "Another form of this crystal is 3 meV per atom lower, so this one may be unstable to a distortion that this supercell can't hold."], "on_the_method": {"known_error": "This sort of defect wasn't checked systematically, but donors' levels deeper than 0.1 eV were 0.4 eV from measured ones on average, and anion vacancies' 0.6 eV; formation energies were 0.5 eV off for Schottky and Frenkel pairs, nearly all in halides, and a like calculation of neutral oxygen vacancies was 0.8 eV off."}}, "run_times": {"this_property": ["Our DFT code, r²SCAN single point (12 atoms, 4×4×4 k-mesh): 8 s on 4 vCPUs (AMD EPYC).", "Our DFT code, HSE06 single point with band energies (12 atoms, 3×3×3 k-mesh, bands at 3 k-points): 43 s on 16 vCPUs (AMD EPYC).", "Our DFT code, r²SCAN single point with band energies (12 atoms, 81 k-points, bands at 4 k-points): 9 s on 4 vCPUs (AMD EPYC).", "Our DFT code, r²SCAN DFPT Γ-point phonons, permittivity and Born charges with their ground state (12 atoms, 4×4×4 k-mesh, further k-points of its own for the field's response): 24 s on 16 vCPUs (AMD EPYC).", "pydefect, finite-size charge corrections, 18 runs: 2 to 5 s each on 4 vCPUs (AMD EPYC), summing to 46 s.", "Its runs, timed or not, include those on the perfect crystal, and any on an element, but not those behind its hull of competing phases."]}}